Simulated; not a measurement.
{"formula": "Y6PN2S2", "space_group": "C2/m", "property": "orbital make-up of the electronic states", "method": {"name": "r²SCAN, with Löwdin's projections of the states", "program": "our DFT code", "known_error": "In our tests on 61 crystals, our DFT code and VASP agreed within 0.05 eV on a centre and 1 point on a share nine times in ten, but another choice of orbitals often changes a share by 10 to 60% of itself, and typically moves a centre by 0.1 eV, or by 0.3 for an early metal's d and 0.7 for a metal's p."}, "notes": ["Our DFT code projects the states on free atoms' orbitals, made orthogonal by Löwdin's method, and our own script averages over energy, so counts and shares are approximate.", "A shell's centre is the mean energy of the middle 80% of its filled states, over all its element's atoms, and its marks are the means around their 10% and 90% points. Its count includes its share of the bonds, so a formally empty shell has one too.", "What a shell has below the lowest energy that is counted, as in the 2s bands of N, O and F, is left out, so its count can be short.", "Energies are from the Fermi level, and states are counted down to −12 eV. A shell may have gaps between its marks, so its centre is a mean and needn't be a level. Weight in a distant band can pull a mark far out, and the centre too.", "Densities of states are of both spins, and are converged to about 5%, except beside narrow peaks and in dips. Those at the Fermi level are averaged over about 0.1 eV, so beside a steep edge they take in its tail.", "The rest of the states lies in shells that aren't named, such as most elements' outer s, or in no orbital, as between the atoms. Most metals' empty p shells aren't projected on, so their neighbours' counts and shares take in part of that weight.", "The d shell of Y is wide enough to take in part of the neighbours' states, so its weight in the filled states and at the Fermi level can be too high."], "structure": {"cell": {"a": 6.422, "b": 11.212, "c": 6.507, "beta": 109.07}, "sites": [["Y", "4i", 0.2219, 0, 0.7177], ["Y", "8j", 0.2443, 0.1762, 0.2767], ["P", "2a", 0, 0, 0], ["N", "4h", 0, 0.1659, 0.5], ["S", "4g", 0, 0.3387, 0]], "relaxed_in": "r²SCAN", "starting_structure": "a calculated one from the Alexandria database"}, "values": {"filled_shells": {"Y 4d": {"electrons_per_atom": 1.8, "centre_eV": -2.98, "lower_mark_eV": -5.9, "upper_mark_eV": -0.4}, "P 3p": {"electrons_per_atom": 3.9, "centre_eV": -3.14, "lower_mark_eV": -4.7, "upper_mark_eV": -2.5}, "N 2p": {"electrons_per_atom": 4.2, "centre_eV": -3.65, "lower_mark_eV": -4.4, "upper_mark_eV": -3.0}, "S 3p": {"electrons_per_atom": 4.6, "centre_eV": -5.12, "lower_mark_eV": -5.9, "upper_mark_eV": -3.6}}, "states_at_the_fermi_level_per_eV_per_atom": 0.38, "mean_states_per_eV_per_atom_in_ranges_from_the_fermi_level": {"−1.5 to 0 eV": 0.3, "−0.3 to 0 eV": 0.33, "0 to 0.3 eV": 0.41, "0 to 1.5 eV": 0.43}, "shares_at_the_fermi_level_percent": {"Y 4d": 85, "N 2p": 4, "S 3p": 3, "P 3p": 2, "the rest": 7}, "states_at_the_fermi_level_per_eV_per_atom_of_its_element": {"Y 4d": 0.59, "P 3p": 0.075, "N 2p": 0.086, "S 3p": 0.053}}, "ground_state": {"method": "r²SCAN", "program": "our DFT code", "energy_above_hull_meV_per_atom": 82, "magnetic_order": "none"}, "notes_on_the_results": {"notes": ["Within 1.5 eV of the Fermi level the density of states, per eV and atom and averaged over about 0.1 eV, is highest (0.60) at +1.25 eV. Within 1.5 eV of the Fermi level it is lowest (0.078) at the lower end of that range."]}, "run_times": {"this_property": ["Our DFT code, r²SCAN single point with density of states (11 atoms, 294 k-points, 1,584-point k-mesh for the density of states): 46 s on 16 vCPUs (Intel Xeon)."]}}